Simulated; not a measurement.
{"material": "amorphous Si₆₄Ca₂₉La₇ oxide", "family": "silicate glasses and oxynitrides", "design": {"base": "Si", "second": "Ca", "second_percent": 29, "third": "La", "third_percent": 7, "fourth": null, "fourth_percent": 0, "nitrogen": 0}, "nominal_atomic_percent": {"Ca": 10.84, "La": 2.62, "O": 62.62, "Si": 23.93}, "method": "One cell of this glass, which learned potentials quenched from the melt and DFT then relaxed. One cell's values scatter about the glass's. Springs kept the hot anions from pairing. So fast a quench leaves more disorder than a real glass has, and the composition may really crystallise or unmix. VASP then calculated the cells in r²SCAN+rVV10 at one k-point, without spin. A cell counts as relaxed if no force is over 0.15 eV/Å. A learned potential proposes how the ions follow a strain or a field, and directions in which it slides are pinned. That can leave one cell's modulus a fifth too high. The moduli are Voigt's averages, an upper bound. Neighbours are counted within 1.32 times the cation's usual distance to its three nearest anions, and their means are over the cations. The mean bond length averages each kind of bond's median. The formation energy is from the elements' crystals and molecules, whose runs had their own cutoff and k-meshes, with no correction. The electrons' responses are plain r²SCAN's. The spectrum is of independent electrons on a finer mesh, with the empty bands raised by HSE06's shift. Tauc's line is fitted where α is 30,000 to 200,000 per cm, and no gap is given where it ends well below the cells' lowest transitions. The index is at 633 nm, from ε∞ in a finite field, with that spectrum's dispersion.", "check_against_measurements": {"summary": "Against measurements on dense films and bulk glasses of oxides and oxynitrides, this method's mean error, and its root-mean-square error in a change, were: density 1% low and 5% (45 cases); Young's modulus 18% low and 21% (29 cases); index 1% high and 3% (34 cases); dielectric constant κ 3% low and 37% (76 cases); Tauc gap 13% low and 23% (31 cases, and 1 with no value). Over amorphous materials of all sorts, they were 1% high and 2% for 50 bond lengths, and 1% high and 13% for 53 coordination numbers. No formation energy or thermal conductivity was compared.", "properties": {"density": {"bar": "met", "least_change_taken_as_resolved": "12%"}, "Young's modulus": {"bar": "missed, with an error in a change of 21% (23% among films), against a bar of 11% and 64% for predicting no change", "least_change_taken_as_resolved": "26%"}, "refractive index": {"bar": "missed, with an error in a change of 4.1% among films, against a bar of 3.5% and 19% for predicting no change", "least_change_taken_as_resolved": "7%"}, "dielectric constant κ": {"bar": "missed, with an error in a change of 37% (45% among films), against a bar of 15% and 90% for predicting no change", "least_change_taken_as_resolved": "57%"}, "Tauc gap": {"bar": "missed, with an error in a change of 23%, against a bar of 9% and 39% for predicting no change", "least_change_taken_as_resolved": "26%"}, "mean bond length": {"bar": "missed, with an error in a change of 2.7% among films, against a bar of 2% and 22% for predicting no change", "least_change_taken_as_resolved": "4%"}, "mean coordination number": {"bar": "missed, with an error in a change of 13% (15% among films), against a bar of 10% and 69% for predicting no change", "least_change_taken_as_resolved": "17%"}}}, "atoms_in_the_cell": {"Ca": 11, "La": 2, "O": 62, "Si": 24}, "density_g_per_cm3": 2.962, "youngs_modulus_gpa": 74.482, "mean_coordination": 4.757, "mean_bond_length_angstrom": 1.979, "formation_energy_ev_per_atom": -3.163, "static_dielectric_constant": 7.763, "refractive_index": 1.624, "tauc_gap_ev": 6.708, "bulk_modulus_gpa": 60.992, "shear_modulus_gpa": 28.725, "electronic_dielectric_constant": 2.602, "hse06_gap_between_levels_at_gamma_ev": 5.757, "failures": [], "structure_from_the_learned_potential": {"cubic_cell_side_angstrom": 11.057, "positions_angstrom": {"Ca": [[2.932, 6.487, 7.513], [5.283, 10.685, 6.295], [7.017, 3.999, 9.351], [7.149, 9.844, 0.748], [8.037, 8.122, 8.674], [2.61, 3.893, 2.621], [0.029, 5.299, 9.367], [2.323, 2.128, 8.778], [2.249, 7.147, 1.856], [6.391, 1.338, 3.544], [5.299, 4.524, 5.382]], "La": [[3.405, 11.022, 2.17], [4.228, 9.373, 9.505]], "O": [[6.034, 5.737, 0.721], [2.286, 8.555, 8.509], [8.939, 8.301, 1.192], [3.585, 4.0, 0.33], [1.98, 1.632, 5.975], [4.737, 2.067, 1.809], [0.719, 6.178, 7.408], [4.654, 0.541, 8.402], [9.815, 7.318, 9.78], [7.888, 5.81, 4.399], [8.213, 10.002, 9.899], [7.473, 7.146, 6.59], [9.434, 4.536, 2.98], [1.828, 5.895, 10.841], [6.305, 4.696, 3.012], [10.434, 0.6, 5.774], [5.821, 10.094, 2.814], [10.154, 7.123, 3.159], [9.708, 1.162, 9.563], [7.505, 3.357, 4.822], [9.168, 3.854, 9.429], [8.862, 4.839, 6.593], [2.336, 1.662, 3.32], [3.935, 5.743, 2.49], [0.366, 8.231, 0.727], [0.561, 10.843, 1.235], [10.432, 1.55, 2.895], [0.501, 9.952, 9.804], [5.785, 8.716, 7.71], [7.659, 0.424, 5.201], [3.049, 1.407, 10.956], [8.876, 0.448, 1.525], [2.901, 4.444, 8.802], [2.625, 9.439, 0.413], [4.243, 6.329, 9.97], [5.948, 8.672, 5.113], [5.529, 11.011, 10.778], [10.135, 5.941, 0.882], [3.533, 9.314, 6.022], [10.216, 9.758, 3.096], [0.54, 3.007, 9.63], [0.953, 5.353, 2.696], [1.369, 10.325, 4.944], [7.174, 1.266, 9.073], [7.946, 8.724, 3.536], [5.864, 8.233, 10.76], [5.891, 7.409, 2.737], [8.805, 2.223, 6.821], [4.432, 1.068, 4.775], [4.878, 6.494, 6.322], [7.892, 2.787, 2.478], [3.431, 3.541, 4.796], [5.313, 2.533, 10.188], [1.25, 10.955, 7.607], [1.48, 7.731, 5.472], [9.895, 7.102, 5.748], [6.856, 6.227, 9.35], [10.95, 8.737, 7.395], [6.533, 3.693, 7.163], [8.678, 10.778, 7.521], [9.86, 2.765, 0.598], [2.795, 8.88, 3.376]], "Si": [[8.487, 0.255, 9.056], [2.401, 9.034, 4.945], [0.946, 0.351, 6.044], [10.035, 7.444, 0.264], [0.242, 7.389, 6.497], [10.481, 5.664, 2.467], [9.22, 2.098, 1.883], [3.067, 1.972, 4.74], [9.324, 8.436, 2.809], [10.364, 0.047, 2.245], [5.906, 7.705, 6.45], [4.176, 2.459, 0.351], [7.869, 4.315, 3.496], [8.561, 6.221, 5.792], [0.993, 9.487, 8.322], [7.933, 3.5, 6.427], [10.086, 2.681, 10.012], [6.321, 8.735, 3.546], [3.083, 5.12, 10.253], [8.863, 0.703, 6.21], [5.649, 1.029, 9.582], [5.494, 5.903, 2.25], [1.039, 9.633, 0.224], [5.802, 6.655, 10.451]]}}, "structure_relaxed_by_dft": {"cubic_cell_side_angstrom": 11.016, "positions_angstrom": {"Ca": [[2.913, 6.448, 7.457], [5.279, 10.655, 6.274], [6.992, 4.055, 9.342], [7.106, 9.802, 0.761], [8.119, 8.148, 8.553], [2.61, 3.875, 2.611], [0.03, 5.282, 9.317], [2.332, 2.129, 8.709], [2.256, 7.132, 1.846], [6.351, 1.337, 3.526], [5.275, 4.5, 5.352]], "La": [[3.398, 10.982, 2.165], [4.201, 9.349, 9.467]], "O": [[6.033, 5.707, 0.7], [2.259, 8.501, 8.476], [8.885, 8.257, 1.2], [3.55, 4.007, 0.318], [1.947, 1.639, 5.969], [4.703, 2.098, 1.815], [0.705, 6.139, 7.356], [4.641, 0.561, 8.368], [9.807, 7.295, 9.733], [7.847, 5.778, 4.361], [8.202, 9.947, 9.89], [7.437, 7.105, 6.555], [9.416, 4.477, 2.988], [1.834, 5.931, 10.748], [6.267, 4.654, 2.995], [10.372, 0.568, 5.738], [5.793, 10.066, 2.812], [10.108, 7.07, 3.156], [9.715, 1.14, 9.509], [7.466, 3.327, 4.811], [9.136, 3.827, 9.369], [8.842, 4.809, 6.552], [2.309, 1.653, 3.316], [3.92, 5.728, 2.468], [0.35, 8.2, 0.756], [0.57, 10.813, 1.246], [10.384, 1.55, 2.913], [0.48, 9.906, 9.776], [5.77, 8.686, 7.7], [7.589, 0.396, 5.188], [3.037, 1.408, 10.897], [8.847, 0.425, 1.529], [2.905, 4.424, 8.735], [2.615, 9.396, 0.412], [4.271, 6.294, 9.882], [5.903, 8.636, 5.103], [5.503, 10.987, 10.76], [10.071, 5.897, 0.874], [3.523, 9.29, 6.015], [10.198, 9.705, 3.107], [0.566, 3.009, 9.608], [0.966, 5.334, 2.66], [1.37, 10.292, 4.907], [7.172, 1.265, 9.068], [7.921, 8.7, 3.561], [5.774, 8.227, 10.792], [5.898, 7.373, 2.722], [8.758, 2.186, 6.804], [4.407, 1.081, 4.773], [4.853, 6.455, 6.303], [7.846, 2.766, 2.459], [3.392, 3.549, 4.796], [5.305, 2.55, 10.156], [1.228, 10.9, 7.575], [1.473, 7.708, 5.438], [9.846, 7.085, 5.703], [6.903, 6.297, 9.323], [10.876, 8.691, 7.37], [6.502, 3.691, 7.159], [8.628, 10.701, 7.503], [9.823, 2.744, 0.589], [2.818, 8.847, 3.358]], "Si": [[8.471, 0.243, 9.041], [2.406, 9.004, 4.922], [0.927, 0.345, 6.014], [9.986, 7.408, 0.269], [0.233, 7.358, 6.453], [10.444, 5.617, 2.456], [9.184, 2.082, 1.877], [3.037, 1.976, 4.738], [9.287, 8.393, 2.818], [10.334, 0.043, 2.265], [5.875, 7.671, 6.439], [4.152, 2.472, 0.347], [7.834, 4.278, 3.478], [8.522, 6.189, 5.753], [0.969, 9.438, 8.294], [7.901, 3.473, 6.418], [10.066, 2.665, 9.966], [6.294, 8.703, 3.543], [3.084, 5.121, 10.182], [8.805, 0.668, 6.187], [5.637, 1.041, 9.558], [5.482, 5.876, 2.228], [1.026, 9.595, 0.237], [5.806, 6.666, 10.408]]}}, "run_times": ["melt and quench on the learned potential PET-MAD-S 1.6 (with VASP's single points, to correct its pressure), 6 runs (99 atoms): 6,097 to 6,784 s each on 4 vCPUs (AMD EPYC).", "r²SCAN+rVV10 relaxation in VASP, 6 runs (99 atoms): 211 to 1,096 s each on 16 vCPUs (AMD EPYC, Intel Xeon).", "r²SCAN response to a field in VASP, 4 runs (99 atoms): 1,266 to 3,197 s each on 16 vCPUs (AMD EPYC).", "r²SCAN+rVV10 force constants in VASP, 4 runs (99 atoms): 456 to 701 s each on 16 vCPUs (AMD EPYC, Intel Xeon).", "r²SCAN+rVV10 elastic constants in VASP, 6 runs (99 atoms): 548 to 1,695 s each on 16 vCPUs (AMD EPYC).", "HSE06 levels in VASP, 4 runs (99 atoms): 123 to 275 s each on 16 vCPUs (AMD EPYC).", "r²SCAN optical spectrum in VASP, 4 runs (99 atoms): 354 to 591 s each on 16 vCPUs (AMD EPYC)."]}